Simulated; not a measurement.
{"formula": "YMnFeP2", "space_group": "I-4m2", "property": "magnetic moments under pressure", "method": {"name": "r²SCAN, from cells of slightly less and more volume with the shape and atoms relaxed, at 0 K", "program": "dft", "known_error": "In our tests of r²SCAN on three strongly magnetic metals, the net moment's fall with pressure was within 12% of the measured one in two of them, but three times too small in YFe₂, and in 29 crystals whose d ln m/d ln V was 1 or more, another meta-GGA found no magnetic order in half, and typically differed by a factor of two in the rest."}, "notes": ["The remaining notes are on the crystal's structure and ground state.", "r²SCAN puts the magnetic metals Cr, Fe and Co too low in energy beside many of their compounds, so one that has been made can seem unstable, most of all where that element is among its competing phases.", "r²SCAN can give a metal moments that are too large, or that the real one lacks, and can choose the wrong order."], "caution": "The crystal's structure or ground state is in some doubt; see the notes after the results.", "values": {"log_moment_slope_with_log_volume": 1.77, "hydrostatic_bulk_modulus_GPa": 79.6}, "structure": {"cell": {"a": 3.857, "c": 9.993}, "sites": [["Y", "2a", 0, 0, 0], ["Mn", "2c", 0, 0.5, 0.25], ["Fe", "2d", 0, 0.5, 0.75], ["P", "4e", 0, 0, 0.3739]], "relaxed_in": "r²SCAN", "starting_structure": "a calculated one from the Alexandria database"}, "ground_state": {"method": "r²SCAN", "program": "dft", "energy_above_hull_meV_per_atom": 176, "magnetic_order": "antiferromagnetic"}, "notes_on_the_results": {"notes": ["With 2% less and more volume (steps of 0.02 in ln V), and the shape and atoms relaxed, in the same magnetic order, the pressure changes by +1.84 and −1.34 GPa, which is a bulk modulus of 79.6 GPa. Each 1% of volume changes a by 0.12% and c by 0.76%.", "The integral of the spin density's size, which is 1.11 μB per atom, changes by −3.80% when squeezed and by +3.29% when stretched, so d ln m/d ln V is 1.77.", "The remaining notes are on the crystal's structure and ground state.", "In its magnetic order, a distortion strains the crystal by up to 1.2%, which is averaged out in the structure that is given."]}, "run_times": {"this_property": ["r²SCAN relaxation in a fixed cell, 8 runs (10 atoms, 640 k-points, spin-polarised): from 33 s (1 step) to 2.1 min (3 steps) on 16 vCPUs, summing to 7.4 min."]}}